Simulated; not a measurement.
{"property": "XPS core-level shifts at a defect", "host": "monoclinic HfO₂", "formula": "HfO2", "space_group": "P2_1/c", "defect": "Mg on a site of Hf next to Sn on a site of Hf", "symbol": "Mg_Hf–Sn_Hf(-2)", "charge": -2, "series": ["Core-level shifts of Mg in monoclinic HfO₂", "Core-level shifts of Sn in monoclinic HfO₂", "Core-level shifts of the host's atoms around a guest on a site of Hf next to Sn on a site of Hf in monoclinic HfO₂"], "method": "Every value is calculated by DFT, and not measured, in the plane-wave PAW program VASP 6.6.1. The cell has 144 sites, on a lattice from r²SCAN in our DFT code, with one mean-value k-point, a cutoff of 410 eV and the PAW files Hf_sv_GW, Mg_GW, O and Sn_d. The start is the lowest state of this charge in an earlier search of many sites, shapes and spins, in r²SCAN and HSE06. Its relaxation is in the meta-GGA r²SCAN, as a closed shell. That state's bonds, charges and core levels are used to choose at most three atoms, within 5.5 Å of the defect. On that structure, r²SCAN, the screened hybrid HSE06 and the GGA PBEsol give each one's binding energy as the difference of two total energies (ΔSCF), without and with a whole core hole. Its electron leaves the cell, the valence electrons relax, and the atoms and the other core electrons are held. The hole has no spin, and there is no spin–orbit coupling. Such an energy holds a constant of the PAW file, so only its shift is given, from a reference in the same supercell. Our own code aligns each cell with the perfect one by its far atoms' core levels, and takes out the potential of a charged defect's images, as Kumagai and Oba's point charges (Phys. Rev. B 89, 195205) in the crystal's calculated static permittivity. Bader charges are from critic2, with the smooth valence density summed in the whole density's basins, so they can differ from all-electron ones. The warm-ups start from neutral atoms' density, which in a charged cell draws a harmless warning from VASP's mixer (BRMIX).", "definitions": "A positive shift is to a higher binding energy. It's that between two peaks of one sample, with one Fermi level, in the limit of few defects. A defect that moves the Fermi level also moves all the peaks together, which isn't counted. A charged defect's own potential is counted, with no screening by free carriers or by a nearby defect of the other sign. The initial-state part is from the Kohn–Sham core level in the ground state, and the screening part is the rest, which is negative where the electrons screen the hole better than at the reference. The final state is the one that an SCF with a closed shell reached, and there are no satellites, widths or intensities. Few atoms lie beside a dilute defect, so a shift doesn't show that its peak could be seen. A small v is a vacancy.", "lab_check": "This method missed its lab check, whose mark was a mean miss of 25%. On 36 shifts of a host's atom with one or two known bonds changed, r²SCAN's mean miss was 0.63 eV, or 56% of the measured shifts' mean size (59% in HSE06 and 52% in PBEsol). Of the 34 that were measured at 0.3 eV or more, it gave 33 the right sign and 1 almost no shift, but it gave the smaller shift of Si–H in silicon the wrong sign. All are lines of O, C, Si, Ge or As, so no metal's line was checked, and none was measured at a lone defect in a bulk crystal. They are of the same bond at a surface, at an interface or in a film, where its strain, screening and charge differ. Our shift was too large in 13 of the 14 where our defect was charged (mostly O–H), and too small in 15 of the 22 where it was neutral. On 6 shifts between two forms of a guest, mostly in heavily doped or implanted samples, r²SCAN's mean miss was 2.55 eV (89%), with every sign right. Most of that miss is from two shifts in SiO₂ between forms of opposite charge, which it made about 2.5 times too large.", "known_error": "In our tests in r²SCAN, a cell about twice as large moved 35 shifts at 16 charged defects by a mean 0.02 eV (1.5% of their mean size) and at most 0.08, and 12 shifts at 6 neutral ones by a mean 0.04 eV (6%) and at most 0.15, at a deep defect in silicon. A cutoff of 600 eV with harder PAW files for the light elements moved 20 shifts by a mean 0.01 eV (0.7%). Like atoms' core levels in the perfect cells differ by up to 0.04 eV, and mostly by under 0.01, so a shift of under 0.1 eV means little. Searching 61 defects again, with three times the random moves, found a lower state at 7 of their 183 stable charges (4%).", "notes": ["In our test on one pair of gas molecules, the frozen core of this PAW file for Mg made the Mg 2p shift 13% larger than all-electron ΔSCF's in PySCF."], "lines": [{"line": "Mg 2p", "atom": "Mg1", "which": "the defect's own Mg", "neighbours_in_r²SCAN": "7 O at 2.01 to 2.51 Å", "Bader_charge_in_r²SCAN_e": 1.71, "against": "the line of Mg_Hf(-2) in the same crystal", "shift_eV": {"r²SCAN": 0.01, "HSE06": 0.02, "PBEsol": 0.01}, "agreement_between_methods": "The three methods agree that it's within 0.1 eV of zero. They span 0.01 eV.", "parts_in_r²SCAN_eV": {"initial_state": 0.02, "screening": -0.01}, "alignment_and_images_included_in_r²SCAN_eV": 0.04, "reference_sites_in_r²SCAN": [{"neighbours": "7 O at 2.01 to 2.49 Å", "Bader_charge_e": 1.71}]}, {"line": "Sn 3d", "atom": "Sn2", "which": "the defect's own Sn", "neighbours_in_r²SCAN": "7 O at 2.05 to 2.47 Å", "Bader_charge_in_r²SCAN_e": 2.56, "against": "the line of Sn_Hf(0) in the same crystal", "shift_eV": {"r²SCAN": -0.47, "HSE06": -0.49, "PBEsol": -0.45}, "agreement_between_methods": "The three methods agree on the sign. They span 0.04 eV, or 9% of their mean size.", "parts_in_r²SCAN_eV": {"initial_state": -0.49, "screening": 0.02}, "alignment_and_images_included_in_r²SCAN_eV": -0.45, "reference_sites_in_r²SCAN": [{"neighbours": "7 O at 2.04 to 2.39 Å", "Bader_charge_e": 2.56}]}, {"line": "O 1s", "atom": "O8", "which": "the O whose bonds the defect changes most, or one of several such, which is on or near a site of its own, 2.1 Å from the nearest part of the defect", "neighbours_in_r²SCAN": "2 Hf at 2.09 to 2.21 Å, 1 Sn at 2.12 Å and 1 Mg at 2.28 Å", "Bader_charge_in_r²SCAN_e": -1.36, "against": "the line of O on the same kind of site in the perfect crystal", "shift_eV": {"r²SCAN": -0.74, "HSE06": -0.79, "PBEsol": -0.73}, "shift_from_the_mean_line_of_all_its_sites_eV": {"r²SCAN": -0.49, "HSE06": -0.53, "PBEsol": -0.5}, "agreement_between_methods": "The three methods agree on the sign. They span 0.06 eV, or 8% of their mean size.", "parts_in_r²SCAN_eV": {"initial_state": -0.71, "screening": -0.03}, "alignment_and_images_included_in_r²SCAN_eV": -0.43, "reference_sites_in_r²SCAN": [{"is_this_atom's": true, "share": 0.5, "neighbours": "4 Hf at 2.14 to 2.25 Å", "Bader_charge_e": -1.35, "shift_from_the_mean_eV": 0.24}, {"share": 0.5, "neighbours": "3 Hf at 2.04 to 2.14 Å", "Bader_charge_e": -1.29, "shift_from_the_mean_eV": -0.24}]}], "structure_in_r²SCAN": {"shape": "One Mg lies on a 7-fold site of Hf, with 7 O at 2.01 to 2.51 Å. One Sn lies on a 7-fold site of Hf, with 7 O at 2.05 to 2.47 Å. Those two atoms are 3.40 Å apart.", "largest_force_eV_per_Å": 0.04, "triplet_above_the_closed_shell_at_this_structure_and_k_point_eV": 4.56, "nearest_and_most_shifted_atoms": {"columns": "atom, x, y and z (Å from the defect's middle), Bader charge (e), and initial-state shift (eV; Hf 4f, Mg 2p, O 1s and Sn 3d) from its own site in the perfect crystal, or for one of the defect's own atoms from its reference", "rows": ["Mg1 1.361 0.154 -1.008 +1.71 +0.02", "Sn2 -1.361 -0.154 1.008 +2.56 -0.49", "O3 3.059 -0.903 -0.769 -1.32 -0.94", "O4 -3.124 0.871 0.811 -1.30 -0.23", "O5 -2.490 -1.683 1.829 -1.30 -0.22", "O6 2.446 1.729 -1.808 -1.32 -0.98", "O7 0.148 -1.351 0.172 -1.35 -0.61", "O8 -0.333 1.355 -0.066 -1.36 -0.71", "O9 -0.710 1.193 2.514 -1.34 -0.16", "O10 -2.149 -0.872 -0.829 -1.30 -0.41", "O11 2.062 0.882 0.867 -1.31 -0.89", "O12 0.624 -1.263 -2.511 -1.38 -0.82", "O13 -0.153 -1.317 2.821 -1.34 -0.62", "O14 0.062 1.333 -2.801 -1.35 -0.89", "Hf15 3.716 -0.221 1.066 +2.63 -0.57", "Hf16 -3.851 0.225 -1.091 +2.63 -0.37"]}, "references": {"Mg_Hf(-2)": "One Mg lies on a 7-fold site of Hf, with 7 O at 2.01 to 2.49 Å.", "Sn_Hf(0)": "One Sn lies on a 7-fold site of Hf, with 7 O at 2.04 to 2.39 Å."}, "primitive_cell_Å": ["5.1136 0.0000 -0.0068", "0.0000 5.1816 0.0000", "-0.8647 0.0000 5.2237"], "supercell_matrix": [[-1, 2, -1], [1, 2, 1], [2, -1, -1]], "nearest_image_Å": 12.4}, "run_times": ["r²SCAN relaxation in VASP, with core levels and a triplet's single point, 3 runs (144 atoms): 698 to 1,025 s each on 16 vCPUs (AMD EPYC, Intel Xeon).", "r²SCAN relaxation of the perfect cell in VASP, with core levels and Bader charges (144 atoms): 341 s on 16 vCPUs (AMD EPYC).", "r²SCAN single point in VASP, and its Bader charges in critic2, 4 runs (144 atoms): 253 to 359 s each on 16 vCPUs (AMD EPYC, Intel Xeon).", "r²SCAN single points without a core hole and with each, in VASP, from a semilocal warm-up, 4 runs (144 atoms): 500 to 1,630 s each on 16 vCPUs (AMD EPYC).", "HSE06 single point without a core hole, in VASP, from a semilocal warm-up, 4 runs (144 atoms): 1,096 to 2,160 s each on 16 vCPUs (AMD EPYC, Intel Xeon).", "HSE06 single point with a core hole, in VASP, from a semilocal warm-up, 7 runs (144 atoms): 1,254 to 2,048 s each on 16 vCPUs (AMD EPYC, Intel Xeon).", "PBEsol single points without a core hole and with each, in VASP, from a semilocal warm-up, 4 runs (144 atoms): 199 to 639 s each on 16 vCPUs (AMD EPYC).", "PBEsol single point without a core hole, in VASP, from a semilocal warm-up (144 atoms): 222 s on 16 vCPUs (AMD EPYC)."]}